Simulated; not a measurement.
{"formula": "CuCo3Sn2S8", "space_group": "Imm2", "property": "Bader charges", "method": {"name": "r²SCAN, with Bader's analysis of the density", "program": "our DFT code", "known_error": "In our tests on over 100 crystals, our DFT code's and VASP's mean charges of an element differed by 0.01 e in the median, and by about 0.3 e at most, in perchlorates, where our DFT code's match a calculation with all the electrons."}, "notes": ["Sites are numbered by element in the order of the structure's list, and are given only where an element's atoms differ by 0.05 e or more.", "A Bader charge is not an oxidation state: in a salt it's usually smaller, and in an alloy it also counts how the atoms share the space.", "Our own script averages the atoms' charges, and gives any maximum of the density on a bond between two like atoms of a non-metal or metalloid to those atoms.", "Electrons between the atoms, as in an electride, count as an atom's unless the density has a maximum there.", "The values leave out spin–orbit coupling.", "The remaining notes are on the crystal's structure and ground state.", "r²SCAN can give a metal moments that are too large, or that the real one lacks, and can choose the wrong order."], "caution": "The crystal's structure or ground state is in some doubt; see the notes after the results.", "values": {"mean_charges_e": {"Cu": 0.58, "Co": 0.82, "Sn": 1.67, "S": -0.8}, "charges_of_unlike_sites_e": {"S1": -0.83, "S2": -0.85, "S3": -0.77, "S4": -0.75}, "mean_basin_volumes_Å3": {"Cu": 14.3, "Co": 11.1, "Sn": 14.2, "S": 21.6}}, "structure": {"cell": {"a": 6.995, "b": 7.194, "c": 9.905}, "sites": [["Cu", "2a", 0, 0, 0], ["Co", "2b", 0, 0.5, 0.2699], ["Co", "4c", 0.2516, 0, 0.3838], ["Sn", "4d", 0, 0.2505, 0.6343], ["S", "4c", 0.2461, 0, 0.1515], ["S", "4c", 0.2556, 0, 0.6165], ["S", "4d", 0, 0.2155, 0.3788], ["S", "4d", 0, 0.2817, 0.8869]], "relaxed_in": "r²SCAN", "starting_structure": "a calculated one from the Materials Project"}, "ground_state": {"method": "r²SCAN", "program": "our DFT code", "energy_above_hull_meV_per_atom": 38, "magnetic_order": "ferromagnetic", "kind_of_order_is_decided_in_this_method": false}, "notes_on_the_results": {"notes": ["The remaining notes are on the crystal's structure and ground state.", "The magnetic order is undecided, since the lowest states are too close to rank with confidence.", "The ground state's bands, in r²SCAN, touch or overlap only slightly, and that functional can close a real gap."]}, "run_times": {"this_property": ["Our DFT code, r²SCAN single point with Bader charges (14 atoms, 384 k-points, spin-polarised): 47 s on 16 vCPUs (AMD EPYC)."]}}